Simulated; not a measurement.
{"formula": "Ba2AgAu4Sb3", "space_group": "P-4m2", "property": "surface energy and work function", "of": {"face": "(1 1 2)", "termination": "AuSb, with Ba2AgAu2Sb at 0.71 Å beneath it as cut"}, "method": {"name": "r²SCAN+rVV10 on a slab", "program": "dft", "known_error": "In our r²SCAN tests, work functions were 0.2 eV too low on average and up to 0.7 (37 faces of 16 crystals), and five elements' mean surface energies within 21% of measurement; compounds' are untested."}, "notes": ["The surface stress is rough: in our test on one face of a metal, it went from 0.8 to 1.9 N/m with the mesh and the thickness.", "The slab is bare and stoichiometric. A learned potential (PET-OMat) chose its cut and starting positions, from which r²SCAN+rVV10 relaxed it, with its middle held. A reconstruction may have been missed, and no other thickness was tried.", "The values leave out spin–orbit coupling."], "values": {"surface_energy_J_per_m2": 0.73, "work_function_eV": 3.86, "tensile_surface_stress_averaged_over_directions_N_per_m": 0.6, "outer_atoms_move_out_from_slab_middle_A": {"Sb": 0.28, "Au": -0.51}}, "structure": {"cell": {"a": 4.818, "c": 11.008}, "sites": [["Ba", "2g", 0, 0.5, 0.2547], ["Ag", "1a", 0, 0, 0], ["Au", "1c", 0.5, 0.5, 0.5], ["Au", "1d", 0, 0, 0.5], ["Au", "2g", 0, 0.5, 0.8758], ["Sb", "1b", 0.5, 0.5, 0], ["Sb", "2g", 0, 0.5, 0.6305]], "relaxed_in": "r²SCAN+rVV10", "starting_structure": "a calculated one from the Alexandria database", "slab": {"atoms": 40, "thickness_A": 11.6, "surface_cell": {"a": 6.81, "b": 12.95, "gamma": 90.0}}}, "ground_state": {"method": "r²SCAN+rVV10", "program": "dft", "energy_above_hull_meV_per_atom": 34, "magnetic_order": "none"}, "notes_on_the_results": {"notes": ["The cut breaks 9.1 Ba–Au (3.62 to 3.70 Å), 6.8 Au–Sb (2.77 to 2.80 Å), 6.8 Ba–Sb (3.63 to 3.70 Å), 2.3 Ag–Au (2.77 Å) and 2.3 Ba–Ag (3.70 Å) bonds per nm², besides 2.3 Ag–Sb (3.41 Å) and 2.3 Au–Au (3.41 Å) contacts, for the two new faces together."]}, "run_times": {"this_property": ["The learned potential PET-OMat, first guess at the structure, which DFT may not use (10 atoms): 8 s on 4 vCPUs (AMD EPYC).", "The learned potential PET-OMat, screening and relaxations of candidate slabs, 3 runs (at most 112 atoms): from 49 s (1 face) to 4.5 min (13 faces) on 16 vCPUs, summing to 7.3 min.", "r²SCAN+rVV10 relaxation in a fixed cell, 3 runs (cell with vacuum): from 1.9 min (20 atoms, 36 k-points, 4 steps) to 3.4 min (30 atoms, 32 k-points, 9 steps) on 16 vCPUs (Intel Xeon), summing to 8.6 min.", "r²SCAN+rVV10 single point, 6 runs: from 39 s (10 atoms, 840 k-points) to 3.1 min (40 atoms, 40 k-points, cell with vacuum) on 16 vCPUs (Intel Xeon), summing to 9.4 min.", "Together these used 6.7 vCPU-hours.", "These runs were for 3 cuts of its faces together."]}}